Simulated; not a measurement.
{"material": "CrGe on AlGaN₂(10-10)", "family": "contacts to nitride semiconductors", "design": {"semiconductor": "AlGaN2", "face": "(10-10)", "contact": "CrGe"}, "method": "Our DFT code. The contact is strained by up to 7% to fit the semiconductor's face, in up to eight orientations. For each, the learned potential PET-MAD searches where the two crystals end and how their outer atoms lie. Cells are ranked by its interface energy plus its energy for straining 1 nm of the contact. The lowest four, of those within 0.4 J/m² of the lowest, are relaxed in r²SCAN with PAW at 480 eV. Each alternates semiconductor and contact, with no vacuum and two interfaces, which are searched separately. Unless the face is polar, its barrier is the mean of the two. The electrostatic potential in the semiconductor's middle places the bulk's HSE06 band edges against r²SCAN's Fermi level, and the result is the mean over the cells. A cell's k-mesh is shifted to leave out the zone's centre and its other high-symmetry points, so that r²SCAN's narrow gap holds the Fermi level back less. VASP supplied the edges' small steps from the k-mesh to the true extrema, and the valence edge's rise by spin–orbit coupling.", "check_against_measurements": {"summary": "This method failed its comparison with measurements on such contacts. Against published electron barriers of 13 contacts on GaN and AlN, it was 1.16 eV off (root mean square), though studies of n-type and p-type layers differ by more than that among themselves. Within one study, the difference between two contacts was 1.00 eV off, which is worse than the 0.42 eV of predicting none. AlGaN₂, BN, most compounds and interface energies are unchecked. That comparison came before the search was made to favour stoichiometric faces, and a rerun of most of its cases was still worse than predicting none. The calculated gaps of GaN and AlN are 3.15 and 5.61 eV, against a measured 3.43 (Liu et al., MRS Proceedings) and 6.02 (Physical Review B 82, 075208, 2010). So these values are this method's, and aren't known to be a real contact's.", "properties": {}}, "no_result": "2 of its 2 cells gave no result, as their electrons didn't reach self-consistency, their distances or energies were impossible, or their runs were lost.", "run_times": ["structure search with the learned potential PET-MAD, 2 runs (160 atoms): 625 to 958 s each on 16 vCPUs (AMD EPYC)."]}